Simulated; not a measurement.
{"formula": "SrCO3", "space_group": "P2_1/m", "property": "electronic permittivity and Born charges", "method": {"name": "HSE06 perturbation theory, with the ions held, on the structure from r²SCAN", "program": "dft", "known_error": "In our tests of HSE06 on 19 crystals without moments, the electronic permittivity was typically 2% from the measured one, and at worst 35% too low."}, "notes": ["The indices and the reflectance, at normal incidence, hold well below the gap and above the vibrations, and the polarisability is by Clausius and Mossotti's relation. A single permittivity is a mean over directions, and the single index and the reflectance follow from the mean electronic permittivity. The principal indices are listed lowest first, and the birefringence is their spread.", "Tensors have x along a and y in the plane of a and b, and a Born tensor is that of the atom at its site's listed position, with a row for each direction of the field. An element's sites are numbered in the structure's order.", "The structure's stability wasn't tested in HSE06.", "The remaining notes are on the crystal's structure and ground state.", "The gap in r²SCAN is typically 20 to 30% too narrow, by our tests."], "structure": {"cell": {"a": 4.299, "b": 5.08, "c": 6.417, "beta": 108.21}, "sites": [["Sr", "2e", 0.1082, 0.25, 0.2723], ["C", "2e", 0.5013, 0.25, 0.746], ["O", "2e", 0.8028, 0.25, 0.8682], ["O", "4f", 0.3553, 0.0307, 0.6785]], "relaxed_in": "r²SCAN", "starting_structure": "a calculated one from the Alexandria database"}, "values": {"electronic_permittivity": 2.56, "refractive_index": 1.6, "principal_refractive_indices": [1.485, 1.653, 1.655], "birefringence": 0.171, "reflectance_below_the_gap": 0.053, "electronic_polarisability_Å3_per_formula_unit": 5.43, "electronic_permittivity_tensor": [[2.53, 0, 0.26], [0, 2.73, 0], [0.26, 0, 2.42]], "born_charges_e": [{"site": "Sr", "mean": 2.52, "tensor": [[2.52, 0, 0.16], [0, 2.56, 0], [0.12, 0, 2.46]]}, {"site": "C", "mean": 2.2, "tensor": [[2.04, 0, 1.34], [0, 3.18, 0], [1.43, 0, 1.37]]}, {"site": "O1", "mean": -1.57, "tensor": [[-1.75, 0, -0.83], [0, -1.31, 0], [-0.87, 0, -1.64]]}, {"site": "O2", "mean": -1.57, "tensor": [[-1.41, -0.46, -0.33], [-0.47, -2.22, -0.3], [-0.34, -0.29, -1.1]]}]}, "measured": ["Measured on SrCO3 (Pnma): refractive index 1.61 (at 589 nm).", "Measured on SrCO3 (strontianite, Pnma): size of the birefringence 0.148 (at 589 nm, gamma minus alpha).", "Measured on SrCO3 (strontianite, Pnma): size of the birefringence 0.15 (single crystal, at 589 nm).", "Measured on SrCO3 (strontianite, Pnma): size of the birefringence 0.148 (at 589 nm)."], "ground_state": {"method": "r²SCAN", "program": "dft", "energy_above_hull_meV_per_atom": 18, "magnetic_order": "none"}, "notes_on_the_results": {"notes": ["The remaining notes are on the crystal's structure and ground state.", "The crystal lies 18 meV per atom above another structure of this formula, a measured one (COD 9008198) in space group Pnma."]}, "run_times": {"this_property": ["HSE06 single point (10 atoms, 24 k-points): 6 s on 16 vCPUs (Intel Xeon).", "HSE06 DFPT permittivity and Born charges with their ground state (10 atoms, 24 k-points, further k-points of its own for the field's response): 15 s on 16 vCPUs (AMD EPYC).", "Together these used 5.6 vCPU-minutes."]}}